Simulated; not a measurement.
{"formula": "CeCrB4", "space_group": "Pbam", "property": "plasma frequency and Fermi velocity", "method": {"name": "r²SCAN", "program": "The DFT code and BoltzTraP2 26.3.1", "known_error": "In our tests on 28 metals, its plasma frequencies missed the measured ones by 13% in the median and were mostly too high, most of all in the magnets Fe and FeSn, at 1.7 and 2.6 times the measured."}, "notes": ["BoltzTraP2 interpolated the bands from 390 irreducible k-points. The sums over the Fermi surface are at 300 K, without spin–orbit coupling. The plasma frequency is Drude's, unscreened. All electrons are taken to have one mean free path λ, which isn't calculated. Correlations that make electrons heavier are left out.", "These are the figures of the magnetic order that is given, and can change much with that order.", "Where Ce's 4f states lie at the Fermi level, their correlation can make the real velocity and plasma frequency far lower.", "The remaining notes are on the crystal's structure and ground state.", "r²SCAN leaves the 4f electron of trivalent Ce at the Fermi level, which can make an insulator a metal. A partly filled 4f shell has several states in r²SCAN, and a calculation can end in one that is up to 0.1 eV per atom above the lowest.", "r²SCAN can give a metal moments that are too large, or that the real one lacks, and can choose the wrong order."], "values": {"plasma_frequency_eV": 1.78, "rms_fermi_velocity_1e5_m_per_s": 1.4, "resistivity_times_mean_free_path_1e-16_ohm_m2": 23.0, "lowest_plasma_frequency_eV": 1.15, "highest_plasma_frequency_eV": 2.46, "resistivity_times_mean_free_path_along_best_axis_1e-16_ohm_m2": 12.7, "resistivity_times_mean_free_path_along_worst_axis_1e-16_ohm_m2": 46.1}, "structure": {"cell": {"a": 5.99, "b": 11.583, "c": 3.55}, "sites": [["Ce", "4g", 0.1227, 0.1514, 0], ["Cr", "4g", 0.1265, 0.4157, 0], ["B", "4h", 0.0272, 0.6896, 0.5], ["B", "4h", 0.1124, 0.5457, 0.5], ["B", "4h", 0.1395, 0.9675, 0.5], ["B", "4h", 0.2199, 0.816, 0.5]], "relaxed_in": "r²SCAN", "starting_structure": "a calculated one from the Materials Project"}, "ground_state": {"method": "r²SCAN", "program": "dft", "energy_above_hull_meV_per_atom": 0, "magnetic_order": "antiferromagnetic"}, "notes_on_the_results": {"notes": ["The plasma frequency is 2.46 eV along c, 1.47 along b and 1.15 along a, with a root mean square of 1.78. On their own k-mesh, these sums have 0.64 states per eV and atom at the Fermi level.", "The resistivity times λ is 12.7 × 10⁻¹⁶ Ω m² along c, 33.2 along b and 46.1 along a, with a harmonic mean of 23.0."]}, "run_times": {"this_property": ["r²SCAN single point with band energies, 5 runs (24 atoms, 360 k-points, spin-polarised): from 3.4 min (bands at 66 k-points) to 5.2 min (bands at 390 k-points) on 16 vCPUs (AMD EPYC), summing to 23 min.", "BoltzTraP2, band interpolation and Boltzmann transport, 3 runs (24 atoms, 24 bands): from 5 s (66 irreducible k-points) to 8 s (390 irreducible k-points) on 4 vCPUs (Intel Xeon), summing to 19 s.", "Together these used 6.2 vCPU-hours."]}}